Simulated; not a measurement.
{"formula": "Ni3PdCu", "space_group": "C2/m", "property": "electric field gradients and quadrupole couplings", "method": {"name": "r²SCAN", "program": "our DFT code", "known_error": "In our tests on 74 crystals, none a known magnet or with a U, 83 quadrupole couplings lay typically 10% from the measured ones, but small ones can be far off, and in four salts with nearly degenerate d orbitals Fe's Mössbauer splittings were mostly 1.6 to 3 times too large."}, "notes": ["The gradients are for atoms at rest. Vzz is the tensor's principal value of largest size. A coupling is the size of eQVzz/h, for the isotope's tabulated quadrupole moment Q (Stone, IAEA, INDC(NDS)-0833, 2021). A site's number counts its element's sites in the structure's order.", "The gradient at Pd is what is left of large parts that cancel. In our repeats of gradients over 0.3 × 10²¹ V/m² that passed our other checks, our DFT code's and VASP's sizes differed by over a quarter at 3 of 36 sites of Pd and 12 of 55 of Pt.", "The gradients are those of the magnetic state, whose order, uneven filling of the orbitals or slight distortion can give a site a gradient or an asymmetry that the structure's symmetry forbids. Where it makes a site's atoms differ, the largest is given. An NQR line leaves out the hyperfine field of that order, which would split it.", "The remaining notes are on the crystal's structure and ground state.", "r²SCAN can give a metal moments that are too large, or that the real one lacks, and can choose the wrong order."], "caution": "Some of these results are doubtful; see the notes after them.", "structure": {"cell": {"a": 13.141, "b": 3.52, "c": 5.152, "beta": 101.3}, "sites": [["Ni", "4i", 0.1028, 0, 0.0506], ["Ni", "4i", 0.295, 0, 0.139], ["Ni", "4i", 0.2993, 0, 0.6626], ["Pd", "4i", 0.1041, 0, 0.5515], ["Cu", "4i", 0.4992, 0, 0.2359]], "relaxed_in": "r²SCAN", "starting_structure": "a calculated one from the Alexandria database"}, "values": {"sites": {"Ni1": {"Vzz_1e21_V_per_m2": 0.7, "asymmetry": 0.67, "isotope": "61Ni", "quadrupole_coupling_size_MHz": 2.74, "highest_NQR_line_MHz": 1.47}, "Ni2": {"Vzz_1e21_V_per_m2": -0.92, "asymmetry": 0.77, "isotope": "61Ni", "quadrupole_coupling_size_MHz": 3.6, "highest_NQR_line_MHz": 1.97}, "Ni3": {"Vzz_1e21_V_per_m2": -2.04, "asymmetry": 0.02, "isotope": "61Ni", "quadrupole_coupling_size_MHz": 7.97, "highest_NQR_line_MHz": 3.99}, "Pd": {"Vzz_1e21_V_per_m2": 1.12, "asymmetry": 0.8, "isotope": "105Pd", "quadrupole_coupling_size_MHz": 17.9, "highest_NQR_line_MHz": 4.9}, "Cu": {"Vzz_1e21_V_per_m2": 0.54, "asymmetry": 0.64, "Vzz_axis": "towards a neighbouring Cu", "isotope": "63Cu", "quadrupole_coupling_size_MHz": 2.86, "highest_NQR_line_MHz": 1.53}}}, "ground_state": {"method": "r²SCAN", "program": "our DFT code", "energy_above_hull_meV_per_atom": 81, "magnetic_order": "ferromagnetic"}, "notes_on_the_results": {"notes": ["By Löwdin's projections, Cu's d orbitals hold 9.76 electrons, and dxy + dx²−y² − (dxz + dyz)/2 − dz² is 0.00, with z along the axis of Vzz. These counts move charge from anions to cations, so they compare only between sites with like neighbours, and to about 0.03 electron. A positive imbalance makes Vzz more positive, but uneven p orbitals, which aren't counted, often outweigh it.", "The gradient at Ni1, Ni2 and Ni3 is less sure than the known error says. In our repeats of gradients over 0.3 × 10²¹ V/m² that passed our other checks, our DFT code's and VASP's sizes differed by over a quarter at 17 of 48 sites of Ni and 12 of 44 of Ir, against 4% of all others.", "At Ni1, Ni2, Ni3 and Pd, a coarser mesh of k-points may change the gradient by up to a quarter, or by 0.04 × 10²¹ V/m² where it is small."]}, "run_times": {"this_property": ["Our DFT code, r²SCAN single point with electric field gradients, 2 runs (10 atoms, spin-polarised): 2.9 min (1,600 k-points) and 8.8 min (3,600 k-points) on 16 vCPUs (Intel Xeon).", "Our DFT code, r²SCAN single point (10 atoms, 768 k-points, spin-polarised): 1.9 min on 16 vCPUs (Intel Xeon).", "Together these used 3.6 vCPU-hours."]}}